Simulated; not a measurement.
{"what": "The passage of one Ni atom through monolayer 1H-WSe₂ with two neighbouring empty Se columns.", "series": ["Metals through monolayer 1H-WSe₂ with two neighbouring empty Se columns (the metal changes)", "Ni through openings in monolayer 1H-WSe₂ (the opening changes)"], "method": "Plane-wave PAW DFT in our DFT code, with a smooth cutoff about 480 eV, Gaussian smearing of 0.01 eV, a dipole correction and a search for lower electronic states at each minimum and top. Structures, and every value that names no other method, are from r²SCAN+rVV10 on Γ alone, at its own lattice constant. The values of HSE06+rVV10, rev-vdW-DF2, RPBE are single points at those structures, and not their own minima or saddles. HSE06's rVV10 has our DFT code's own fitted damping. RPBE has no dispersion. Each value under energies includes the change that r²SCAN+rVV10 gave on a Γ-centred 3×3 k-mesh. The periodic cell is neutral, with one guest, and the sheet free-standing, with no substrate, metal film or field. Energies are static, with no zero-point or thermal terms, and with collinear spin and no spin–orbit coupling.", "search": "The learned potential PET-MAD-S 1.6 proposed the structures: it dropped the atom on up to ten spots of each face (or of one, where they're alike) and put it at 16 random places in the sheet, all within 3.1 Å of the defect's middle, and relaxed 14 ways through, of which 2 had their minima relaxed in DFT. The minima and tops given here were then relaxed in r²SCAN+rVV10, with every atom free and the cell fixed, the tops by a climbing elastic band. The atom was also dropped into the widest channel, and straight over the potential's best landing, in r²SCAN+rVV10 itself. The path is the lowest over all those hops, which may be joined through copies by symmetry. Hops that looked far lower than the highest weren't climbed. No path was tried on which the atom stays behind in place of one of the sheet's, so a lower route may exist.", "lab_check": "The barriers are unchecked, as we found no measured one for a metal's passage through a known opening. Against related measurements, mostly on supported sheets or bulk crystals, r²SCAN+rVV10 missed two of our marks. Taking a top under the free atom's energy plus 0.3 eV as passable, it gave 4 of 5 reported outcomes (3 of them inferred with DFT's help), but not the only one that was blocked, Au at bilayer silica. For K on graphene it gave a binding 46% (0.46 eV) stronger, and a height just over 7% lower, than those on graphite, against marks of 25% and 7%. It met our marks on 6 bond lengths in graphene's holes (1.2% off on average; 4 are EXAFS fits of N-doped carbon powders) and on adatoms' sites and magnetism (5 of 6 right, but not Co's site).", "known_errors": "The search can miss a lower path or minimum. A second one, with other random starts and twice the effort, moved 5 of 58 random cases' barriers by over 0.1 eV: one down by 0.4 eV (53%), and four up by 8 to 14%. Another learned potential led DFT to a barrier over 0.1 eV lower in 2 of 27 (by 4 to 5%), and to such a deeper minimum in 1 of 28 (by 7% of its binding). Cells about twice as large moved 10 barriers by 0.05 eV on average (1.5% of their mean, but 45% of the smallest), and their binding energies by up to 7%, though the cases that depend most on the k-mesh weren't among them. In 4 cases VASP, on the same structures, differed by up to 0.02 eV in the barrier (at most 8%) and up to 0.13 eV in the binding energy (29% of that one).", "definitions": "A minimum counts if the guest has pulled none of the sheet's atoms from its place and lies within 3.9 Å of the defect's axis, or else only where no other was found. A landing is the lowest such one that an atom dropped from that side relaxed into, which can lie within the sheet, or at which the proposed paths stopped at over 2.2 Å from the middle on that side, if the way from there has the same top. A barrier is the path's top over that landing, so it leaves out the energy to get away again afterwards. The binding energy is the free atom's and the empty sheet's, less that of the deepest minimum that counts, which needn't lie on the path. A height is over the sheet's middle plane, as that lies about the atom. The solid metal is fcc Ni.", "empty_sheet": {"cell": "W27Se50", "unstrained_lattice_constant_A": 3.299, "faces_are_alike": true, "widest_straight_channel_radius_to_the_nuclei_A": 1.65, "cell_moment_muB": {"r²SCAN+rVV10": 0.0, "HSE06+rVV10": 0.0, "rev-vdW-DF2": 0.0, "RPBE": 0.0}, "highest_filled_and_lowest_empty_level_from_the_upper_vacuum_eV": {"r²SCAN+rVV10": [-5.37, -4.51], "HSE06+rVV10": [-5.61, -4.37]}, "about": "This is the lowest form that was found from starts near the plain cut. One whose atoms have hopped to other sites could be lower.", "largest_move_as_the_opening_relaxed_A": 0.38}, "free_atom_moment_muB": {"r²SCAN+rVV10": 2.0, "HSE06+rVV10": 2.0, "rev-vdW-DF2": 2.0, "RPBE": 2.0}, "outcome": "A trap lies on the path, out of which the atom has to climb about 1.1 eV in r²SCAN+rVV10, more than the barrier from above. In r²SCAN+rVV10 the cell's moment is 0 μB at the upper landing and 2 at the top, so the barrier assumes that the spin changes freely on the way. In r²SCAN+rVV10 the opening holds the atom 1.8 eV more tightly than the perfect sheet does, so getting away costs more than passing.", "energies": {"barrier_from_above_eV": {"r²SCAN+rVV10": 0.87, "HSE06+rVV10": 1.14, "rev-vdW-DF2": 1.05, "RPBE": 1.3}, "binding_energy_eV": {"r²SCAN+rVV10": 4.37, "HSE06+rVV10": 3.47, "rev-vdW-DF2": 4.32, "RPBE": 3.43}, "top_over_the_free_atom_eV": {"r²SCAN+rVV10": -3.33, "HSE06+rVV10": -2.32, "rev-vdW-DF2": -3.32, "RPBE": -2.26}, "top_over_the_deepest_minimum_eV": {"r²SCAN+rVV10": 1.04, "HSE06+rVV10": 1.15, "rev-vdW-DF2": 1.0, "RPBE": 1.17}, "deepest_minimum_over_the_solid_metal_eV": {"r²SCAN+rVV10": 0.48}, "top_over_the_solid_metal_eV": {"r²SCAN+rVV10": 1.52}, "deepest_minimum_over_an_adatom_on_the_perfect_sheet_eV": {"r²SCAN+rVV10": -1.78, "HSE06+rVV10": -1.68, "rev-vdW-DF2": -1.54, "RPBE": -1.41}, "top_over_an_adatom_on_the_perfect_sheet_eV": {"r²SCAN+rVV10": -0.74, "HSE06+rVV10": -0.53, "rev-vdW-DF2": -0.54, "RPBE": -0.24}}, "agreement": {"barrier_from_above": "The 4 functionals span 0.43 eV (49% of r²SCAN+rVV10's value), and agree on the sign.", "binding_energy": "The 4 functionals span 0.94 eV (22% of r²SCAN+rVV10's value), and agree on the sign.", "top_over_the_free_atom": "The 4 functionals span 1.07 eV (32% of r²SCAN+rVV10's value), and agree on the sign."}, "landing_from_above": {"height_A": 1.72, "nearest_neighbours_A": {"W": [2.39, 2.5, 2.5]}, "guest_hirshfeld_moment_muB": 0.0, "guest_bader_charge_e": -0.09, "largest_move_of_a_sheet_atom_A": 0.15, "cell_moment_muB": {"r²SCAN+rVV10": 0.0, "HSE06+rVV10": 0.0, "rev-vdW-DF2": 0.0, "RPBE": 0.0}, "highest_filled_and_lowest_empty_level_from_the_upper_vacuum_eV": {"r²SCAN+rVV10": [-5.19, -4.43], "HSE06+rVV10": [-5.5, -4.29]}}, "deepest_minimum": {"height_A": 1.12, "nearest_neighbours_A": {"Se": [2.32, 2.48], "W": [2.35, 2.38, 2.73, 2.83]}, "guest_hirshfeld_moment_muB": 0.0, "guest_bader_charge_e": -0.22, "sheet_bonds_opened": ["W–W from 2.80 to 3.31 Å", "Se–W from 2.67 to 3.87 Å"], "sheet_bonds_made": ["Se–W from 3.69 to 2.54 Å"], "largest_move_of_a_sheet_atom_A": 1.35, "cell_moment_muB": {"r²SCAN+rVV10": 0.0, "HSE06+rVV10": 0.0, "rev-vdW-DF2": 0.0, "RPBE": 0.0}, "highest_filled_and_lowest_empty_level_from_the_upper_vacuum_eV": {"r²SCAN+rVV10": [-5.22, -4.68], "HSE06+rVV10": [-5.5, -4.62]}}, "top_of_the_path": {"height_A": -0.0, "nearest_neighbours_A": {"W": [2.23, 2.27, 2.37, 2.87]}, "guest_hirshfeld_moment_muB": 0.33, "guest_bader_charge_e": -0.49, "sheet_bonds_opened": ["W–W from 2.80 to 3.52 Å", "W–W from 2.75 to 3.26 Å"], "largest_move_of_a_sheet_atom_A": 0.83, "cell_moment_muB": {"r²SCAN+rVV10": 2.0, "HSE06+rVV10": 2.0, "rev-vdW-DF2": 0.0, "RPBE": 0.0}, "highest_filled_and_lowest_empty_level_from_the_upper_vacuum_eV": {"r²SCAN+rVV10": [-5.21, -4.94], "HSE06+rVV10": [-5.48, -4.79]}, "energy_of_bending_the_sheet_alone_eV": 2.19}, "path": {"about": "From above to below, in r²SCAN+rVV10, without the finer mesh. Energies count from the landing from above, and the images' include the smearing's entropy.", "steps": [{"minimum_eV": 0.0, "height_A": 1.72, "nearest_neighbours_A": {"W": [2.39, 2.5, 2.5]}}, {"hop": "climbed", "top_eV": 0.84, "images_height_A": [1.72, 1.32, 1.16, 0.89, 0.63, -0.0, -0.67, -1.32, -1.72], "images_eV": [0.0, 0.2, -0.13, 0.2, 0.33, 0.84, 0.33, 0.19, 0.0], "images_cell_moment_muB": [0.0, 0.0, 0.0, 0.0, 0.0, 2.0, 0.0, 0.0, 0.0], "its_dips_relaxed": [{"minimum_eV": -0.22, "height_A": 1.12, "nearest_neighbours_A": {"Se": [2.32, 2.48], "W": [2.35, 2.38, 2.73, 2.83]}}]}, {"minimum_eV": 0.0, "height_A": -1.72, "nearest_neighbours_A": {"W": [2.39, 2.5, 2.5]}}], "crosses_this_far_from_the_axis_A": 1.6, "higher_paths_tops_eV": [0.89]}, "structures": {"about": "Cartesian positions in Å, from r²SCAN+rVV10, of the guest and of 24 of the sheet's atoms about its way.", "cell": [[14.846, 8.572, 0.0], [-14.846, 8.572, 0.0], [0.0, 0.0, 17.0]], "empty": ["W 4.07 -3.30 0.00", "W 2.13 -0.62 0.00", "Se 3.93 -1.40 1.64", "Se 3.93 -1.40 -1.64", "Se -3.95 1.44 1.66", "Se -3.95 1.44 -1.66", "W -0.66 -0.38 0.00", "W -2.23 2.23 0.00", "W 0.53 2.15 0.00", "Se 2.18 1.26 1.67", "Se 2.18 1.26 -1.67", "Se 0.76 4.10 1.64", "Se 0.76 4.10 -1.64", "W 3.99 2.30 0.00", "W -2.34 -3.18 0.00", "Se -0.73 -4.14 1.66", "Se -0.73 -4.14 -1.66", "W 0.82 -3.04 0.00", "Se 2.39 -4.18 1.64", "Se 2.39 -4.18 -1.64", "Se -4.03 -4.21 1.64", "W -3.93 -0.43 0.00", "Se -2.17 -1.25 1.72", "Se -2.17 -1.25 -1.72"], "landing_from_above": ["Ni 0.51 -1.33 1.72", "W 4.08 -3.31 0.01", "W 2.19 -0.59 0.02", "Se 3.97 -1.40 1.66", "Se 3.95 -1.41 -1.64", "Se -3.96 1.44 1.65", "Se -3.96 1.44 -1.66", "W -0.73 -0.25 -0.01", "W -2.23 2.25 -0.01", "W 0.52 2.20 0.01", "Se 2.22 1.30 1.68", "Se 2.19 1.29 -1.66", "Se 0.76 4.13 1.66", "Se 0.76 4.12 -1.65", "W 3.99 2.31 0.00", "W -2.35 -3.21 0.01", "Se -0.75 -4.18 1.67", "Se -0.75 -4.18 -1.66", "W 0.81 -3.13 0.01", "Se 2.41 -4.21 1.65", "Se 2.42 -4.20 -1.66", "Se -4.05 -4.22 1.64", "W -3.95 -0.43 0.00", "Se -2.19 -1.26 1.72", "Se -2.20 -1.27 -1.71"], "deepest_minimum": ["Ni -0.13 -1.78 1.12", "W 4.17 -3.39 0.00", "W 2.24 -1.04 0.00", "Se 4.01 -1.49 1.70", "Se 3.99 -1.47 -1.68", "Se -4.01 1.52 1.68", "Se -4.01 1.52 -1.67", "W -0.85 0.14 -0.08", "W -2.35 2.43 0.00", "W 0.37 2.40 -0.05", "Se 2.05 1.15 1.45", "Se 1.05 0.52 -1.72", "Se 0.73 4.18 1.69", "Se 0.75 4.18 -1.73", "W 3.98 2.29 0.08", "W -2.35 -3.16 0.04", "Se -0.68 -4.12 1.73", "Se -0.66 -4.12 -1.59", "W 1.19 -3.37 0.02", "Se 2.61 -4.39 1.73", "Se 2.61 -4.35 -1.76", "Se -4.02 -4.18 1.67", "W -3.97 -0.35 0.00", "Se -2.28 -1.16 1.74", "Se -2.25 -1.20 -1.70"], "top_of_the_path": ["Ni 0.12 -1.59 0.00", "W 4.06 -3.37 0.00", "W 2.30 -0.65 0.00", "Se 3.97 -1.44 1.66", "Se 3.97 -1.44 -1.66", "Se -4.08 1.48 1.67", "Se -4.08 1.48 -1.67", "W -1.09 0.33 0.00", "W -2.44 2.42 0.00", "W 0.54 2.37 0.00", "Se 2.20 1.30 1.62", "Se 2.20 1.30 -1.62", "Se 0.76 4.21 1.68", "Se 0.76 4.21 -1.68", "W 4.00 2.32 0.00", "W -2.27 -3.17 0.00", "Se -0.74 -4.28 1.69", "Se -0.74 -4.28 -1.69", "W 1.00 -3.64 0.00", "Se 2.55 -4.40 1.75", "Se 2.55 -4.40 -1.75", "Se -3.98 -4.18 1.63", "W -4.03 -0.42 0.00", "Se -2.19 -1.14 1.70", "Se -2.19 -1.14 -1.70"]}, "run_times": ["relaxation with r²SCAN+rVV10 in our DFT code (3 atoms): 8 s on 8 vCPUs (AMD EPYC).", "starting structures, relaxed by the learned potential PET-MAD-S 1.6 (77 atoms): 65 s on 4 vCPUs (AMD EPYC).", "r²SCAN+rVV10 relaxations in our DFT code, with searches for lower electronic states, 25 runs (77 to 78 atoms): 145 to 940 s each on 16 vCPUs (AMD EPYC, Intel Xeon).", "a search for resting places and paths, by the learned potential PET-MAD-S 1.6 (78 atoms): 946 s on 8 vCPUs (AMD EPYC).", "r²SCAN+rVV10 climbing elastic band in our DFT code, with a search for lower electronic states at its top, 3 runs (78 atoms): 1,451 to 6,491 s each on 16 vCPUs (AMD EPYC).", "single points in our DFT code, with searches for lower electronic states, by r²SCAN+rVV10, rev-vdW-DF2, RPBE, 5 runs (1 to 78 atoms): 107 to 2,691 s each on 16 vCPUs (AMD EPYC).", "HSE06+rVV10 single point in our DFT code, started from r²SCAN+rVV10's, with searches for lower electronic states, 5 runs (1 to 78 atoms): 30 to 107 s each on one H200.", "single points in our DFT code, with searches for lower electronic states, by r²SCAN+rVV10 (77 atoms): 847 s on 16 vCPUs (AMD EPYC).", "r²SCAN+rVV10 relaxation of the solid metal in our DFT code (1 atoms): 8 s on 8 vCPUs (AMD EPYC)."]}